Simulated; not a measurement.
{"what": "Modifying a surface, as before an etch: added O, on bare ZrN(100)", "coverage": "4 O atoms in the cell, which is 4.8 per nm², or 1/2 for each (1×1) cell of the unreconstructed face", "series": "The coverage changes, through 1, 2, 4, 6, 8, 12, 16 and 24 in the cell.", "method": "Plane-wave PAW DFT in our DFT code, with a smooth cutoff centred on 570 eV, a shifted 4×4 mesh, a dipole correction, and Gaussian smearing of 0.2 eV, extrapolated to zero. Slabs and gases were relaxed in r²SCAN+rVV10. RPBE and rev-vdW-DF2 are single points on the r²SCAN+rVV10 structures and lattice, and of those only rev-vdW-DF2 has dispersion. The cell keeps the untreated lattice, so a modified layer can be strained. Energies have no zero-point, thermal or spin–orbit terms, and none is a barrier. Each slab's energy had a search for lower electronic states, spin-polarised ones included. Each gas is the lowest of a few shapes, in each functional's own lowest spin, which needn't be the measured ground state.", "starting_surface": "Zr₃₂N₃₂, over 83.8 Å². The slab was cut from the bulk crystal, with 4 atomic layers. The lowest 2 are held at the bulk's places.", "search": "Basin hopping with short anneals, on the learned potentials PET-MAD-XS and PET-MAD-S (1.6), which have no spin, tried 7,823 structures, with the added atoms on the surface, in its bonds and beneath it. From the lowest, 200 more were tried on another learned potential. The lowest structures on like materials and with other added elements were also tried here, first on a learned potential. The surface's own atoms could move, but none was added or lost. A structure didn't count if a molecule had come off, if two like added atoms had bonded, if one lay among the held atoms, or if it stood over 6 Å above the starting top. DFT calculated 7 of them and relaxed 1, with PET-MAD-S choosing the optimiser's steps. DFT ranked them without spin, apart from the few that had a search for lower states, and then tried 6 of the others again with spin. The lowest in this cell needn't be the real surface's form, nor one that it can reach.", "known_errors": "This surface's values haven't been checked against measurements. On elemental metals, r²SCAN+rVV10 overbound 14 measured adatoms by a mean 12% of their bonds (0.41 eV), and RPBE erred by 5%. Against nine measured enthalpies of reactions among main-group gases, the bare electronic energies were off by a mean 2% (0.16 eV) in r²SCAN+rVV10, 8% in RPBE, 5% in rev-vdW-DF2 and 2% in HSE06. Against four of tungsten's fluorides, which also lack spin–orbit coupling, r²SCAN+rVV10 overbound by a mean 7% (0.9 eV). Removal energies haven't been checked against measurements, and aren't etch rates. They can jump by several eV between coverages, with how well the hole heals. Of about 1,600 whose remaining atoms another calculation also reached, a fifth were over 10% lower with the rest in its lowest known form. RPBE's removal energies can be far below the others'. In one test each on Si, TiN and HfO₂, relaxing the slabs in RPBE at its own volume raised them by 1, 5 and 19% (up to 0.65 eV), which closed under a fifth of that difference. A second search, twice as hard and from another seed, ended over 0.05 eV a cell above or below the first in 3 of 78 plain overlayers, and in 33 of 76 rebuilt layers. Those 33 differed by a median 3% of the mean reaction energy (0.04 eV), and four by over 10%. On the same structures and one k-point, VASP differed from our DFT code by a mean 0.7% in both 173 reaction energies (0.01 eV) and 100 removal energies (0.03 eV). Lower structures can still have been missed. A rebuilt layer's shift of levels depends on the structure that its search ended in, which all the methods share. In 76 such layers a second search moved it by a mean 22% (0.24 eV) in r²SCAN+rVV10, and by up to 2 eV, with a change of sign. It moved 78 plain overlayers' shifts by a mean 4%, and seven of those by 0.05 to 0.5 eV.", "lowest_structure_in_r²SCAN+rVV10": "Back bonds broken in the cell: 12. Added atoms that lie beneath a neighbour: 0. Atoms other than H, N, O, S and halogens that lie over 1.2 Å from the starting places that they best match: 4 Zr (up to 2.0 Å).", "reaction_energies_eV (negative is downhill)": [{"reaction": "1/2 O₂(g) → O(surface)", "mean_from_the_starting_surface": {"r²SCAN+rVV10": -4.31, "RPBE": -3.74, "rev-vdW-DF2": -3.91}, "methods_on_its_sign": "they agree", "mean_from_2_to_4_in_the_cell": {"r²SCAN+rVV10": -4.94, "RPBE": -4.39, "rev-vdW-DF2": -4.47}}, {"reaction": "O(g) → O(surface)", "mean_from_the_starting_surface": {"r²SCAN+rVV10": -7.14, "RPBE": -6.63, "rev-vdW-DF2": -7.0}, "methods_on_its_sign": "they agree"}, {"reaction": "H₂O(g) → O(surface) + H₂(g)", "mean_from_the_starting_surface": {"r²SCAN+rVV10": -1.83, "RPBE": -1.38, "rev-vdW-DF2": -1.49}, "methods_on_its_sign": "they agree"}], "taking_off_an_atom": {"about": "The energy to take one atom of the surface into the gas, alone or with ligands from within 5 Å. PET-MAD-S ranked up to 12 unlike atoms that have enough within that reach, mostly with only their own and the nearest others, and DFT relaxed what the easiest of those left behind. That had no further search, so each value is an upper bound on its reaction's energy in this cell. A lone atom was taken from a modified site. Bonds and moves are net changes, since a like atom can drop into the hole. Only these products were tried.", "from_this_surface": [{"leaves_as": "Zr(g)", "its_unpaired_electrons_in_r²SCAN+rVV10": 4, "energy_eV": {"r²SCAN+rVV10": 10.31, "RPBE": 9.44, "rev-vdW-DF2": 10.73}, "methods_on_the_sign": "they agree", "bonds_cut": {"Zr–N": 2, "Zr–O": 2}, "net_bonds_gained_by_the_rest": {"Zr–O": 2}, "atoms_tried": 1, "largest_move_of_the_rest_Å": 1.71, "with_the_rest_in_its_lowest_known_form": {"about": "Another calculation reached a lower structure of the remaining atoms, by taking ZrO₂ off the surface with added O (6 in the cell). Getting there from this one may take several hops, which weren't calculated.", "energy_eV": {"r²SCAN+rVV10": 9.44, "RPBE": 8.54, "rev-vdW-DF2": 9.97}}}, {"leaves_as": "ZrO₂(g)", "its_unpaired_electrons_in_r²SCAN+rVV10": 0, "energy_eV": {"r²SCAN+rVV10": 10.94, "RPBE": 9.1, "rev-vdW-DF2": 10.4}, "methods_on_the_sign": "they agree", "bonds_cut": {"Zr–N": 2, "Zr–O": 2}, "its_ligands": "It had 2 of its 2 ligands already.", "atoms_tried": 2, "largest_move_of_the_rest_Å": 0.19, "with_the_rest_in_its_lowest_known_form": {"about": "Another calculation reached a lower structure of the remaining atoms, by taking Zr off the surface with added O (2 in the cell). Getting there from this one may take several hops, which weren't calculated.", "energy_eV": {"r²SCAN+rVV10": 9.43, "RPBE": 7.45, "rev-vdW-DF2": 8.58}}}, {"leaves_as": "NO(g)", "its_unpaired_electrons_in_r²SCAN+rVV10": 1, "energy_eV": {"r²SCAN+rVV10": 11.05, "RPBE": 9.5, "rev-vdW-DF2": 10.47}, "methods_on_the_sign": "they agree", "bonds_cut": {"Zr–N": 4, "Zr–O": 2}, "its_ligands": "It had none of its 1 ligand, and took 1 from other atoms.", "atoms_tried": 1, "largest_move_of_the_rest_Å": 0.23}], "from_the_starting_surface": [{"leaves_as": "Zr(g)", "its_unpaired_electrons_in_r²SCAN+rVV10": 4, "energy_eV": {"r²SCAN+rVV10": 8.88, "RPBE": 8.31, "rev-vdW-DF2": 9.48}, "methods_on_the_sign": "they agree", "bonds_cut": {"Zr–N": 5}, "atoms_tried": 1, "largest_move_of_the_rest_Å": 0.18}]}, "the_modified_layer": {"about": "All in r²SCAN+rVV10, as means over each group. For the surface's own atoms, two numbers are the values before and after the modification. Bonds are judged by distance. A back bond joins two of the starting surface's atoms, other than H and terminal groups, and counts as broken once it's 25% longer or another atom has gone into it. ICOHP (more negative for a stronger covalent bond, and not a bond energy) and the bond order ICOBI come from our DFT code's own, still provisional projection, and compare only between bonds of the same elements. Bader's charges are left out where their basins are in doubt. Löwdin's depend on the projection, and show only trends.", "added_atoms": [{"atoms": "4 O, bonded to 2 Zr", "height_over_those_Å": 1.1, "Bader_charge_e": -1.26, "Löwdin_charge_e": -0.66, "O–Zr": {"length_Å": 1.956, "ICOHP_eV": -6.73, "ICOBI": 0.95}}], "lowest_and_highest_added_atom_over_the_starting_top_Å": [2.06, 2.06], "mean_distance_to_the_nearest_like_added_atom_Å": {"O": 3.24}, "the_surface's_atoms": [{"atoms": "4 Zr, bonded to 2 O of the added atoms", "rise_Å": 1.11, "Bader_charge_e": [1.99, 2.41], "change_of_Löwdin_charge_e": 0.39, "back_bonds_an_atom": {"before": 5.0, "kept": 2.0, "broken": 3.0}, "kept_back_bonds": {"to": "N", "length_Å": [2.293, 2.067], "ICOHP_eV": [-3.58, -5.74], "ICOBI": [0.555, 0.88]}}], "broken_back_bonds_in_the_cell": 12}, "levels_eV": {"work_function_before_and_after": {"r²SCAN+rVV10": [2.29, 3.67], "RPBE": [2.13, 3.55], "rev-vdW-DF2": [2.72, 4.0]}, "its_change": {"r²SCAN+rVV10": 1.39, "RPBE": 1.42, "rev-vdW-DF2": 1.28}}, "other_structures": {"others_that_r²SCAN+rVV10_relaxed_to_within_0.01_to_0.2_eV_a_cell": 0}, "structure": {"about": "Relaxed in r²SCAN+rVV10, in Cartesian Å, and without its 32 deepest atoms.", "cell": [[9.154, 0.0, 0.0], [0.0, 9.154, 0.0], [0.0, 0.0, 26.0]], "added": ["O 2.29 6.86 10.98", "O 9.15 9.15 10.98", "O 4.58 4.58 10.98", "O 6.87 2.29 10.98"], "others": ["Zr 5.72 3.43 9.88", "Zr 1.14 8.01 9.88", "Zr 3.43 5.72 9.88", "Zr 8.01 1.14 9.88", "N 4.46 2.18 8.82", "N 9.04 6.75 8.82", "N 2.18 4.46 8.82", "N 6.75 9.04 8.82", "N 6.98 4.69 8.82", "N 2.40 0.11 8.82", "N 0.11 2.40 8.82", "N 4.69 6.98 8.82", "Zr 9.15 4.58 8.75", "Zr 2.29 2.29 8.75", "Zr 6.87 6.87 8.75", "Zr 4.58 0.00 8.75", "N 0.00 4.58 6.67", "N 2.29 2.29 6.67", "N 6.87 6.87 6.67", "N 4.58 0.00 6.67", "N 2.29 6.87 6.57", "N 4.58 4.58 6.57", "N 0.00 0.00 6.57", "N 6.87 2.29 6.57", "Zr 6.81 4.52 6.57", "Zr 9.09 2.23 6.57", "Zr 4.52 6.81 6.57", "Zr 2.23 9.09 6.57", "Zr 4.64 2.35 6.57", "Zr 0.06 6.93 6.57", "Zr 2.35 4.64 6.57", "Zr 6.93 0.06 6.57"]}, "run_times": ["r²SCAN+rVV10 relaxation of the starting surface in our DFT code, with other functionals' single points (64 atoms): 1,320 s on 16 vCPUs (AMD EPYC).", "r²SCAN+rVV10 relaxations of a gas in our DFT code, with other functionals' single points, 7 runs (1 to 3 atoms): 29 to 800 s each on 8 vCPUs (AMD EPYC, AMD EPYC 9755, Intel Xeon).", "relaxations with the treatment undone, on the learned potential PET-MAD-S (1.6): 32 s on 32 vCPUs (AMD EPYC 9755).", "r²SCAN+rVV10 relaxations of the surfaces that products leave behind, in our DFT code, with other functionals' single points, 2 runs (63 to 66 atoms): 654 to 3,414 s each on 32 vCPUs (AMD EPYC, Intel Xeon).", "basin hopping on the learned potentials PET-MAD-XS and PET-MAD-S (1.6), 2 runs (68 atoms): 550 to 759 s each on 16 vCPUs (AMD EPYC, Intel Xeon).", "random changes to structures, with no calculation: 6 s on 4 vCPUs (Intel Xeon).", "relaxations with a learned potential, and not DFT, 3 runs (68 atoms): 1 to 18 s each on one shared H100.", "r²SCAN+rVV10 relaxations of a coverage's candidates in our DFT code, with other functionals' single points, 2 runs (68 atoms): 786 to 1,513 s each on 32 vCPUs (AMD EPYC)."]}